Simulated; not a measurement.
{"formula": "Sr2CaMoO6", "space_group": "P2_1/c", "property": "point defect", "of": {"defect": "Mo on Ca's site"}, "method": {"name": "r²SCAN supercell at one k-point, searched from several starting structures in PBEsol, corrected for its size, and set against HSE06's band edges", "program": "VASP 6.6.1, with our DFT code for the band edges and the permittivity, and pydefect 0.10.1 for the correction", "known_error": "This sort of defect wasn't checked systematically, but donors' levels deeper than 0.1 eV were 0.4 eV from measured ones on average, and anion vacancies' 0.6 eV; formation energies were 0.5 eV off for Schottky and Frenkel pairs, nearly all in halides, and a like calculation of neutral oxygen vacancies was 0.8 eV off."}, "notes": ["Charges from +4 to +2 were calculated, in a supercell of 80 atoms whose images lie 11.5 Å apart. There, at one mean-value k-point, away from Γ, VASP relaxed eleven defect structures with PBEsol, and then, with r²SCAN, the best at each charge that the defect held. A relaxation stops, often at its first step in the second functional, once it is predicted to gain under 4 meV more in the first or 8 meV in the second, and that gain is counted. One that runs out of steps may have up to 50 meV left. The size correction (after Kumagai and Oba) uses a static permittivity of 21 to 25 by axis.", "Where Mo has a partly filled d or f shell, its levels are less sure, since r²SCAN misplaces such a shell.", "Each charge's spin was chosen at a k-point that splits degenerate levels, and in PBEsol unless another came close there, so a higher one may be the true one. Only the nearest neighbours are listed, so longer bonds may be left out. In such a compound of Mo, HSE06's gap may be too wide as well as too narrow, and the levels' depths err with it. The edges' error also passes into the formation energies of charged states, and of those with a shallow or localised carrier.", "The remaining notes are on the crystal's structure and ground state.", "The gap in r²SCAN is typically 20 to 30% too narrow, by our tests."], "caution": "Some of these results are doubtful; see the notes after them.", "values": {"host_band_gap_eV": 3.78, "stable_charges": [4, 3, 2], "further_charges_may_be_stable": true, "transition_levels": [{"charges": "+4/+3", "above_valence_band_eV": 2.87, "below_conduction_band_eV": 0.91, "kind": "electron localised at the defect"}, {"charges": "+3/+2", "above_valence_band_eV": null, "below_conduction_band_eV": null}], "formation_energy_with_fermi_level_at_valence_band_top_eV": {"+4": -13.11, "+3": -10.24, "+2": null}, "formation_energy_with_fermi_level_in_mid_gap_eV": -5.54, "growth_for_these_energies": {"favours_the_defect": "most", "chemical_potentials_from_elements_at_0_K_eV": {"Mo": -0.02, "Ca": -2.99}, "in_equilibrium_with": ["solid SrMoO₃ from the Materials Project"]}, "opposite_growth": {"chemical_potentials_from_elements_at_0_K_eV": {"Mo": -7.69, "Ca": -5.34}, "in_equilibrium_with": ["O₂ gas at 1000 K and 1 bar", "solid CaO from the Materials Project", "solid SrO from the Materials Project"], "adds_to_formation_energy_eV": 5.32}, "unpaired_electrons": {"+4": 0, "+3": 1}, "capture_of_a_carrier": {"charge_before": 3, "captures": "hole", "zero_phonon_line_eV": 2.87, "relaxation_energy_eV": 0.83, "mean_phonon_energy_meV": 75, "huang_rhys_factor": 11.0, "classical_barrier_to_nonradiative_capture_eV": 1.26, "emission_peak_if_radiative_eV": 2.04, "emission_width_at_300_K_eV": 0.62}}, "structure": {"cell": {"a": 5.749, "b": 5.871, "c": 9.979, "beta": 124.98}, "sites": [["Sr", "4e", 0.2583, 0.044, 0.7486], ["Ca", "2a", 0, 0, 0], ["Mo", "2d", 0.5, 0, 0.5], ["O", "4e", 0.191, 0.0268, 0.2733], ["O", "4e", 0.2714, 0.687, 0.04], ["O", "4e", 0.3644, 0.2322, 0.0475]], "relaxed_in": "r²SCAN", "starting_structure": "a measured one from the Crystallography Open Database"}, "ground_state": {"method": "r²SCAN", "program": "our DFT code", "energy_above_hull_meV_per_atom": 0, "magnetic_order": "none"}, "notes_on_the_results": {"notes": ["Aligned by the mean electrostatic potential, HSE06's valence-band top lies 0.74 eV below r²SCAN's, and its conduction-band bottom 0.27 eV above r²SCAN's, whose gap is 2.78 eV with the supercell's settings. Unless it is said below, a deep level stays put while those edges move, so its depth changes by that edge's shift.", "At the level (+4/+3) the electron is localised on a single Mo (one with 6 O neighbours). Its energy is taken from the orbital that it fills, in the distorted cell with that orbital empty, since r²SCAN would spread it out, and moves with the conduction-band bottom from r²SCAN to HSE06. The level (+3/+2) isn't given: a further electron may well be held like the one before it, but this method can't show how deeply. It isn't known whether the defect can turn negative.", "At a charge of +4, it has 6 O at 1.91 to 1.96 Å, where Ca had 6 O at 2.30 Å. At a charge of +3 the defect has the localised electron. 67% of its orbital is on one Mo, with 14% in all on two O nearby. The Mo's 6 bonds to O, of 1.82 to 2.35 Å, change by between −0.07 and +0.09 Å.", "At a charge of +3 the defect can capture a hole from the valence-band top, which frees 2.87 eV. The atoms then move, by 3.1 amu^½ Å in mass-weighted distance, and give 0.83 eV to phonons, so the emission peaks at 2.04 eV. Of that relaxation, 0.34 eV is the correction for the cell's size, mostly for the ions' polarisation beyond it. The motion and its forces are only those within the cell. By the forces that set off that motion, the phonons' mean energy is 75 meV, and so the Huang–Rhys factor is 11. That makes the band 0.59 eV wide at half its height in the cold, and 0.62 eV at 300 K. The two states' parabolas cross 1.3 eV up, which is the classical barrier to capture without light. Any error in HSE06's gap passes into these energies. Stiff modes rule the phonons' mean energy, so the Huang–Rhys factor is a lower bound. This isn't the light of a transition within Mo's own d or f shells, which wasn't calculated. The hole is taken from its band's edge, though by this method it first traps itself in this crystal, by 0.89 eV, which would lower the zero-phonon line by as much. In our tests in GaN, this method's emission peaks were 0.15 to 0.9 eV too low.", "These further numbers aren't settled. By r²SCAN's own states, at +4, +3 and +2, without the trapped one, (+3/+2) lies 0.37 eV below the conduction-band bottom.", "By this method an electron also traps itself in the perfect crystal, by 0.35 eV, so no more than the rest of its depth binds it to the defect. Whether a charge more negative than +2 is stable isn't known, since that turns on an energy that this method can't give.", "These numbers aren't settled, and are only for information. With the Fermi level at the valence-band top, the formation energy came out at −6.71 eV or less at a charge of +2, −3.03 eV or less at +1 and 0.72 eV or less at 0. A bound isn't a run's energy, but that of the next charge with a weakly bound carrier added.", "O₂ is taken as no richer than at 1000 K and 1 bar, and all else is at 0 K. With the Fermi level less than 3.41 eV above the valence-band top its energy is below zero, so it would form until it had pushed the Fermi level back."]}, "run_times": {"this_property": ["Our DFT code, r²SCAN single point (20 atoms, 36 k-points): 19 s on 4 vCPUs (AMD EPYC).", "Our DFT code, HSE06 single point with band energies (20 atoms, 36 k-points, bands at 6 k-points): 3.0 min on 16 vCPUs (AMD EPYC).", "Our DFT code, r²SCAN single point with band energies (20 atoms, 64 k-points, bands at 4 k-points): 29 s on 4 vCPUs (AMD EPYC).", "Our DFT code, r²SCAN DFPT Γ-point phonons, permittivity and Born charges with their ground state (20 atoms, 60 k-points, further k-points of its own for the field's response): 63 s on 16 vCPUs (AMD EPYC).", "pydefect, finite-size charge corrections, 23 runs: 2 to 4 s each on 4 vCPUs, summing to 56 s.", "Its runs, timed or not, include those on the perfect crystal, and any on an element, but not those behind its hull of competing phases."]}}